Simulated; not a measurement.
{"formula": "FeIr2", "space_group": "C2/m", "property": "relaxed structure and formation energy", "method": {"name": "r²SCAN", "program": "dft", "known_error": "On magnetic metals in our tests, it missed measured formation enthalpies by 0.08 eV per atom and volumes by 2% on average. Its competing phases and elements may have used any of our builds. Put on one zero, their energies agreed within 0.13 meV per atom in nine of ten, but about one magnetic run in fifty ended in another state."}, "notes": ["A learned potential took the relaxation's first steps, and DFT finished it. No distortion of lower symmetry was looked for, except any that an order of spins or orbitals brings, so the crystal may be unstable against one.", "The values with spin–orbit coupling rest on a further run, with no atom moved and the spins started along c. All the others leave it out.", "The hull is built from a list of measured and predicted phases of these elements, in the same method. Most of those were relaxed by a learned potential and then loosely by DFT, which in a few left the potential's cell as it was.", "In our tests the cohesive energies of 22 transition metals missed by 0.4 eV per atom on average, and a compound carries its elements' errors in proportion.", "The states at the Fermi level are averaged over about 0.1 eV.", "A label such as Ir1 counts that element's sites, in the structure's order.", "The formation energy is relative to ferromagnetic bcc Fe and fcc Ir.", "r²SCAN puts the magnetic metals Cr, Fe and Co too low in energy beside many of their compounds, so one that has been made can seem unstable, most of all where that element is among its competing phases. In our tests, the formation energies of CoSb, Co₂P, Zr₂Co, HfCo₂, FeGe, FeSi and Cr₃Si lay about 0.1 to 0.2 eV per atom above measured ones, but those of Pt's alloys with Cr or Fe (CrPt₃, FePt, FePt₃ and Fe₃Pt) lay about as far below.", "r²SCAN can give a metal moments that are too large, or that the real one lacks, and can choose the wrong order."], "structure": {"cell": {"a": 8.562, "b": 3.795, "c": 5.35, "beta": 110.37}, "sites": [["Fe", "4i", 0.1642, 0, 0.082], ["Ir", "4i", 0.1698, 0, 0.5889], ["Ir", "4i", 0.4946, 0, 0.2444]], "relaxed_in": "r²SCAN", "before_relaxation": {"source": "a calculated one from the Alexandria database", "space_group": "C2/m", "cell": {"a": 8.55, "b": 3.8, "c": 5.364, "beta": 109.73}, "sites": [["Fe", "4i", 0.1637, 0, 0.0818], ["Ir", "4i", 0.1687, 0, 0.588], ["Ir", "4i", 0.4954, 0, 0.2411]]}}, "values": {"formation_energy_eV_per_atom": -0.078, "energy_above_hull_meV_per_atom": 65, "cohesive_energy_eV_per_atom": 6.38, "band_gap_eV": 0.0, "states_at_fermi_level_per_eV_per_atom": 0.79, "unenhanced_sommerfeld_coefficient_mJ_per_K2_per_mol_of_atoms": 1.86, "density_g_per_cm3": 17.95, "volume_Å3_per_atom": 13.58, "magnetic_order": "antiferromagnetic", "kind_of_order_is_decided_in_this_method": true, "net_moment_μB_per_formula_unit": 0.0, "formation_energy_with_spin_orbit_eV_per_atom": -0.082, "band_gap_with_spin_orbit_eV": 0.0, "states_at_fermi_level_with_spin_orbit_per_eV_per_atom": 0.8, "dimensions_of_bonding": 3, "is_polar": false, "nearest_neighbours_Å": {"Fe–Ir": 2.62}, "neighbours": {"Fe": "9 Ir at 2.62 to 2.71 Å and 3 Fe (1 at 2.64 and 2 at 2.72 Å) [cuboctahedron]", "Ir1": "4 Fe (2 at 2.64, 1 at 2.66 and 1 at 2.70 Å) and 8 Ir at 2.69 to 2.73 Å [cuboctahedron]", "Ir2": "5 Fe (2 at 2.62, 1 at 2.65 and 2 at 2.71 Å) and 7 Ir at 2.65 to 2.71 Å [cuboctahedron]"}, "lowest_mixture_of_other_formulas": [{"formula": "FeIr", "space_group": "Pm-3m", "share_of_atoms": 0.556, "formation_energy_eV_per_atom": -0.2, "structure_is_by_analogy": true}, {"formula": "FeIr7", "space_group": "Fm-3m", "share_of_atoms": 0.444, "formation_energy_eV_per_atom": -0.071, "structure_is_from": "Alexandria"}], "energy_above_that_mixture_meV_per_atom": 65}, "notes_on_the_results": {"notes": ["Another structure of this formula, one from Alexandria in space group C2/m too but with its atoms arranged differently, lies 15 meV per atom below the crystal. That structure has a formation energy of −0.093 eV per atom and 13.6 Å³ per atom, and is listed with 6 atoms in its primitive cell. On its own mesh of k-points, that structure's gap is zero in r²SCAN."]}, "run_times": {"relaxation_and_ground_state": ["The learned potential PET-OMat, first guess at the structure, which DFT may not use (6 atoms): 10 s on 4 vCPUs (AMD EPYC).", "r²SCAN single point, 4 runs (6 atoms): from 9 s (120 k-points, spin-polarised) to 21 s (576 k-points, spin-polarised, light settings) on 4 vCPUs, summing to 58 s.", "r²SCAN single point, 12 runs (spin-polarised): from 6 s to 20 s (both of those: 12 atoms, 288 k-points, light settings) on 16 vCPUs, summing to 3.1 min.", "r²SCAN relaxation, 3 runs (spin-polarised): from 15 s (6 atoms, 480 k-points, 7 steps) to 21 s (6 atoms, 480 k-points, 6 steps) on 16 vCPUs (AMD EPYC), summing to 52 s.", "r²SCAN single point with band energies (12 atoms, 600 k-points, bands at 420 k-points, spin-polarised): 55 s on 16 vCPUs (AMD EPYC).", "r²SCAN single point with density of states (12 atoms, 135 k-points, 1,080-point k-mesh for the density of states, spin-polarised): 28 s on 16 vCPUs (Intel Xeon).", "r²SCAN+SOC single point with density of states (12 atoms, 135 k-points, 1,080-point k-mesh for the density of states): 62 s on 16 vCPUs (AMD EPYC).", "Together these used 1.8 vCPU-hours."]}}